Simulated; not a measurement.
{"material": "amorphous SiO₂/largely crystalline HfO₂ with an oxide layer of 50% B and 50% Dy", "family": "dipole layers between amorphous silica and largely crystalline hafnia", "design": {"dopant": "B", "codopant": "Dy", "share": 50}, "added_cations_1e14_per_cm2": {"B": 3.63, "Dy": 3.63}, "method": "Learned potentials made this structure. NEP89 quenched the two films, and PET-MAD relaxed them, and then, with every mass set to 25 u, melted the middle of the stack at 5000 K, held it at 3200 K for 4.5 ps, cooled it to 1400 K in 9 ps and then to 100 K, and relaxed it. r²SCAN in our DFT code at 500 eV (PAW, Γ point, dipole correction) then relaxed it for up to 12 steps, towards 0.12 eV/Å. Atoms tagged 0 stayed where the potentials put them, and those tagged 2 moved as one body. The undoped stacks' and crystalline oxides' values were calculated beforehand in our DFT code, with the same PAW files. A threshold shift is the vacuum step of a blank, which is the same stack with a layer of HfO₂, less this stack's. The learned potential is poor for open 4f shells, so it melted Y in place of Dy, and only the DFT relaxation tells the two apart. There Dy is trivalent, with its 4f electrons held in the core, so their levels are left out of the gap.", "check_against_measurements": "This method missed its check: for six elements, differences between mean shifts were 0.32 V off, where 0.25 was allowed and predicting no change gives 0.44. That supports a large change's direction, and not its size. The other quantities are unchecked. No measured shift was compared for B. Measured with Dy alone, in other stacks: about −0.25 V from a 1 nm cap, of which an unknown share reached the interface (Van Elshocht et al., Journal of Vacuum Science and Technology B 27, 209, 2009).", "limits": "There is no silicon channel, gate metal or fixed charge, and the layer was put at the interface by hand. The potentials have no explicit long-range electrostatics. PET-MAD's energies favour large dipoles more than r²SCAN's do, so it probably exaggerates differences between layers. The slab's free faces can set its gap. The melt's height is fixed by an assumed volume for each oxide, which the added thickness mostly repeats.", "note": "This is one small glass. Its step scatters from glass to glass by 0.6 to 1.2 V, depending on the layer, so only the mean of many is a prediction. A state's shares are as our DFT code divides it among the atoms, and another division would give other shares.", "caution": "Some of these results are doubtful; see the notes after them.", "zero_of_the_shifts": "The blank only adds HfO₂ to HfO₂, which should shift nothing, yet its vacuum step lies 0.26 ± 0.05 V from that of the stack with no layer, for an unknown cause. So the zero of these shifts is unsure by about that much, and those from the blank were mostly more negative than the measured ones.", "threshold_shift_of_all_cells_V": {"mean": -0.361, "standard_error": 0.077, "cells": 128, "mean_from_the_stack_with_no_layer": -0.097}, "r2SCAN": {"vacuum_step_hafnia_less_silica_eV": -1.484, "slab_gap_eV": 4.131, "highest_filled_state_shares": {"Si": 0.0, "O": 0.93, "Hf": 0.02, "B": 0.03, "Dy": 0.02}, "lowest_empty_state_shares": {"Si": 0.0, "O": 0.45, "Hf": 0.54, "B": 0.0, "Dy": 0.0}, "threshold_shift_V": -0.382, "largest_force_left_eV_per_angstrom": 0.116, "dopants": {"B": {"effective_coordination_number": 2.94, "oxygen_bond_angstrom": 1.37, "share_of_its_oxygens_on_Si": 0.25, "share_of_its_oxygens_on_Hf": 0.67}, "Dy": {"effective_coordination_number": 4.73, "oxygen_bond_angstrom": 2.236, "share_of_its_oxygens_on_Si": 0.55, "share_of_its_oxygens_on_Hf": 0.55}}, "Si_O_Si_bridges": 40, "oxygens_on_one_Si": 16, "O_O_bonds": 0}, "structure_from_the_learned_potentials": {"cell_angstrom": [10.5, 10.5, 29.0], "elements": "Si O O O O Si O Si O O O O O O O O Si O O O O Si Si O Si Si Si Si O O O O O O O O O Si O O O Si Si O O O Si O Si Si Si Si O O Si O O O O O O O Si Si O O Si Si O Si O O O O O O O Hf O O O O O O Hf Hf Hf Hf Hf Hf Hf O O Hf Hf Hf Hf Hf Hf Hf Hf Hf Hf O O O O O Hf O O O Hf O O Hf O O O O O O O O O O O O O Hf O O Hf O O O O O Hf O O O O O B O O O O Dy O O B Dy O O O O Dy B O Dy O B", "tags": "00000110011001011111111110001000100000011011111001110100100101001111111022111212111212111222212111111221221221112122111222122212221122221112211211111111111111111111", "positions_angstrom": [[9.438, 1.567, 7.373], [3.667, 6.087, 7.532], [10.252, 8.343, 5.752], [7.912, 2.169, 7.526], [0.241, 3.894, 8.654], [9.772, 9.244, 11.982], [6.482, 0.915, 13.84], [0.986, 3.529, 7.28], [6.335, 0.138, 7.287], [7.025, 5.925, 11.553], [4.795, 0.078, 11.113], [3.45, 8.221, 9.056], [4.907, 9.695, 5.395], [1.412, 1.936, 10.842], [9.073, 8.654, 8.252], [0.274, 3.588, 12.442], [0.104, 4.82, 13.493], [7.194, 1.152, 11.356], [0.991, 5.631, 10.526], [4.438, 9.747, 13.647], [2.966, 8.706, 12.001], [6.24, 7.04, 10.712], [7.729, 0.707, 12.821], [1.021, 2.678, 16.773], [10.25, 5.02, 9.728], [6.342, 1.71, 7.642], [2.511, 9.424, 8.465], [1.383, 8.343, 5.956], [0.366, 8.745, 13.015], [2.467, 2.821, 7.403], [5.47, 8.047, 7.336], [5.261, 2.635, 6.826], [7.539, 3.774, 12.807], [9.355, 0.16, 6.592], [1.267, 4.969, 6.606], [10.402, 2.577, 6.517], [9.43, 6.233, 8.992], [3.481, 10.419, 5.807], [10.253, 1.352, 8.767], [1.748, 10.252, 9.574], [5.193, 6.457, 9.605], [2.72, 5.62, 6.286], [4.268, 3.704, 12.553], [9.02, 4.39, 10.634], [5.844, 1.755, 9.206], [5.517, 8.082, 11.721], [1.357, 2.402, 12.394], [7.583, 8.795, 6.007], [6.082, 9.27, 6.472], [5.693, 1.428, 10.78], [4.47, 9.271, 12.033], [8.874, 7.66, 9.479], [2.229, 6.995, 5.522], [10.131, 0.07, 11.089], [9.071, 9.065, 6.663], [2.196, 9.582, 5.237], [1.105, 1.258, 13.48], [1.453, 8.596, 7.562], [3.56, 4.339, 5.619], [7.294, 7.806, 9.773], [3.37, 10.364, 7.448], [9.578, 8.07, 10.872], [4.518, 7.212, 8.344], [3.714, 2.834, 6.306], [8.799, 1.841, 13.446], [9.311, 5.649, 12.963], [9.475, 9.478, 16.77], [8.245, 4.949, 11.932], [2.767, 3.074, 12.91], [0.593, 0.795, 10.03], [4.994, 2.691, 11.512], [3.457, 1.497, 5.376], [0.29, 9.761, 21.736], [3.794, 1.987, 21.945], [1.963, 3.407, 20.055], [5.706, 8.819, 17.854], [5.646, 8.236, 20.189], [7.293, 0.515, 23.325], [6.138, 8.606, 14.876], [7.289, 9.761, 21.738], [2.636, 6.924, 18.076], [6.294, 0.596, 19.43], [5.803, 3.402, 20.054], [5.541, 6.922, 23.756], [9.682, 2.316, 15.78], [3.792, 0.513, 23.324], [7.1, 7.987, 16.458], [7.305, 9.333, 19.526], [5.644, 2.129, 15.257], [2.041, 8.352, 22.221], [9.042, 3.105, 22.241], [9.04, 4.479, 23.71], [2.043, 1.665, 23.76], [6.54, 5.482, 19.981], [5.542, 8.352, 22.221], [10.492, 10.23, 19.727], [2.292, 1.124, 17.226], [5.132, 0.397, 17.83], [7.51, 2.302, 18.976], [3.785, 3.789, 19.371], [3.791, 8.191, 19.18], [7.291, 5.771, 23.335], [3.791, 5.772, 23.335], [3.868, 1.948, 18.509], [9.041, 6.92, 23.756], [5.54, 9.726, 23.688], [9.154, 8.46, 20.095], [2.039, 4.479, 23.71], [5.542, 3.104, 22.242], [10.447, 4.037, 14.918], [7.167, 5.98, 16.389], [0.979, 1.182, 18.889], [0.291, 5.771, 23.334], [7.254, 4.483, 18.336], [3.789, 4.512, 21.756], [0.292, 0.515, 23.324], [5.151, 0.08, 15.766], [9.755, 0.332, 15.96], [6.351, 1.984, 17.204], [0.29, 4.513, 21.754], [5.541, 4.48, 23.709], [7.292, 4.513, 21.755], [1.947, 8.391, 20.093], [0.292, 1.99, 21.945], [9.044, 9.724, 23.689], [2.04, 6.921, 23.754], [9.063, 2.587, 17.626], [3.792, 7.235, 21.939], [0.29, 7.234, 21.937], [9.042, 8.35, 22.221], [4.726, 5.78, 19.451], [0.087, 5.158, 18.438], [2.043, 3.104, 22.241], [9.042, 1.664, 23.763], [7.291, 7.234, 21.938], [7.293, 1.989, 21.946], [9.037, 3.172, 20.098], [9.049, 8.177, 15.922], [0.194, 3.298, 18.903], [5.544, 1.664, 23.763], [2.042, 9.726, 23.689], [1.479, 5.633, 13.629], [0.07, 9.119, 17.957], [3.787, 9.76, 21.736], [5.318, 9.666, 14.732], [2.018, 10.234, 15.956], [8.399, 9.744, 12.755], [7.549, 6.745, 18.597], [8.747, 0.562, 19.619], [2.364, 6.517, 11.836], [4.906, 3.596, 14.067], [8.013, 9.6, 17.575], [7.407, 5.672, 17.662], [2.506, 4.016, 15.294], [7.708, 3.028, 15.103], [3.652, 2.171, 15.928], [4.039, 5.193, 12.046], [3.07, 4.574, 17.663], [1.956, 9.857, 13.886], [7.994, 2.954, 13.765], [3.397, 9.929, 18.316], [0.445, 7.1, 19.041], [3.082, 6.039, 15.872], [2.97, 5.89, 17.181]]}, "structure_after_r2SCAN": {"cell_angstrom": [10.5, 10.5, 29.0], "elements": "Si O O O O Si O Si O O O O O O O O Si O O O O Si Si O Si Si Si Si O O O O O O O O O Si O O O Si Si O O O Si O Si Si Si Si O O Si O O O O O O O Si Si O O Si Si O Si O O O O O O O Hf O O O O O O Hf Hf Hf Hf Hf Hf Hf O O Hf Hf Hf Hf Hf Hf Hf Hf Hf Hf O O O O O Hf O O O Hf O O Hf O O O O O O O O O O O O O Hf O O Hf O O O O O Hf O O O O O B O O O O Dy O O B Dy O O O O Dy B O Dy O B", "tags": "00000110011001011111111110001000100000011011111001110100100101001111111022111212111212111222212111111221221221112122111222122212221122221112211211111111111111111111", "positions_angstrom": [[9.438, 1.567, 7.373], [3.667, 6.087, 7.532], [10.252, 8.343, 5.752], [7.912, 2.169, 7.526], [0.241, 3.894, 8.654], [9.785, 9.202, 11.952], [6.539, 0.917, 13.644], [0.986, 3.529, 7.28], [6.335, 0.138, 7.287], [7.044, 5.872, 11.56], [4.819, 0.024, 11.038], [3.45, 8.221, 9.056], [4.907, 9.695, 5.395], [1.416, 1.85, 10.917], [9.073, 8.654, 8.252], [0.347, 3.648, 12.393], [0.178, 4.849, 13.494], [7.251, 1.05, 11.178], [1.054, 5.65, 10.46], [4.502, 9.699, 13.56], [2.958, 8.711, 11.938], [6.269, 6.984, 10.702], [7.777, 0.629, 12.648], [1.25, 2.442, 16.611], [10.284, 5.04, 9.715], [6.342, 1.71, 7.642], [2.511, 9.424, 8.465], [1.383, 8.343, 5.956], [0.366, 8.81, 13.033], [2.467, 2.821, 7.403], [5.47, 8.047, 7.336], [5.261, 2.635, 6.826], [7.618, 3.673, 12.745], [9.355, 0.16, 6.592], [1.267, 4.969, 6.606], [10.402, 2.577, 6.517], [9.43, 6.233, 8.992], [3.481, 10.419, 5.807], [10.253, 1.352, 8.767], [1.743, 10.246, 9.574], [5.234, 6.435, 9.568], [2.72, 5.62, 6.286], [4.361, 3.656, 12.518], [9.084, 4.408, 10.649], [5.798, 1.767, 9.172], [5.488, 8.004, 11.685], [1.378, 2.433, 12.419], [7.583, 8.795, 6.007], [6.082, 9.27, 6.472], [5.721, 1.369, 10.722], [4.478, 9.226, 11.957], [8.9, 7.657, 9.477], [2.229, 6.995, 5.522], [10.105, 0.045, 11.071], [9.071, 9.065, 6.663], [2.196, 9.582, 5.237], [1.083, 1.424, 13.664], [1.453, 8.596, 7.562], [3.56, 4.339, 5.619], [7.333, 7.802, 9.827], [3.37, 10.364, 7.448], [9.67, 8.025, 10.848], [4.518, 7.212, 8.344], [3.714, 2.834, 6.306], [8.902, 1.713, 13.234], [9.311, 5.602, 13.026], [9.628, 9.211, 16.508], [8.284, 4.918, 11.949], [2.846, 3.019, 12.86], [0.58, 0.774, 10.029], [5.076, 2.618, 11.508], [3.457, 1.497, 5.376], [0.533, 9.413, 21.517], [4.037, 1.639, 21.726], [2.21, 3.095, 19.846], [5.869, 8.525, 17.633], [5.884, 7.96, 19.979], [7.536, 0.166, 23.106], [6.178, 8.4, 14.674], [7.532, 9.412, 21.519], [2.913, 6.648, 17.94], [6.584, 0.276, 19.226], [6.072, 3.072, 19.837], [5.784, 6.573, 23.537], [9.954, 2.084, 15.513], [4.035, 0.165, 23.105], [7.216, 7.736, 16.198], [7.571, 8.991, 19.305], [5.776, 2.018, 15.15], [2.284, 8.004, 22.002], [9.285, 2.757, 22.022], [9.283, 4.131, 23.491], [2.286, 1.316, 23.541], [6.83, 5.132, 19.767], [5.784, 8.003, 22.002], [10.767, 9.886, 19.499], [2.533, 0.889, 17.074], [5.376, 0.127, 17.681], [7.79, 1.976, 18.739], [4.042, 3.507, 19.2], [4.034, 7.958, 19.001], [7.534, 5.423, 23.116], [4.034, 5.424, 23.116], [4.108, 1.675, 18.319], [9.284, 6.572, 23.537], [5.783, 9.378, 23.469], [9.411, 8.109, 19.872], [2.282, 4.131, 23.49], [5.785, 2.755, 22.022], [10.636, 3.968, 14.874], [7.243, 5.73, 16.183], [1.2, 0.89, 18.7], [0.534, 5.422, 23.115], [7.518, 4.201, 18.088], [4.032, 4.163, 21.537], [0.535, 0.166, 23.105], [5.376, -0.086, 15.631], [9.932, 0.075, 15.719], [6.522, 1.769, 17.055], [0.533, 4.164, 21.535], [5.784, 4.131, 23.49], [7.535, 4.165, 21.536], [2.14, 8.128, 19.876], [0.534, 1.641, 21.726], [9.287, 9.376, 23.47], [2.283, 6.572, 23.535], [9.322, 2.249, 17.402], [4.034, 6.887, 21.72], [0.533, 6.886, 21.718], [9.284, 8.002, 22.002], [5.021, 5.448, 19.294], [0.37, 4.858, 18.232], [2.286, 2.755, 22.022], [9.285, 1.315, 23.544], [7.534, 6.886, 21.719], [7.536, 1.641, 21.727], [9.263, 2.876, 19.883], [9.155, 7.932, 15.644], [0.431, 2.997, 18.692], [5.787, 1.316, 23.544], [2.285, 9.378, 23.47], [1.52, 5.71, 13.535], [0.229, 8.815, 17.683], [4.029, 9.412, 21.517], [5.398, 9.495, 14.606], [2.24, 9.974, 15.835], [8.356, 9.628, 12.651], [7.761, 6.47, 18.382], [9.026, 0.211, 19.404], [2.468, 6.48, 11.762], [4.988, 3.552, 14.03], [8.172, 9.328, 17.335], [7.585, 5.413, 17.433], [2.636, 3.802, 15.191], [7.929, 2.845, 14.997], [3.793, 1.954, 15.728], [4.115, 5.122, 11.966], [3.352, 4.307, 17.492], [1.996, 9.908, 13.775], [8.119, 2.817, 13.65], [3.62, 9.692, 18.179], [0.681, 6.832, 18.769], [3.271, 5.799, 15.724], [3.228, 5.629, 17.03]]}, "notes_on_the_results": {"known_limit": "Where our DFT code holds a lanthanide's 4f shell in the core, it uses pslibrary's PAW files with an added f projector. That projector was set by agreement with VASP, so a repeat in VASP isn't wholly independent. "}, "run_times": ["melt and quench of 2 cells with the learned potential PET-MAD, 64 runs (164 atoms): 2,063 to 5,415 s each on 4 vCPUs (AMD EPYC, Intel Xeon).", "r²SCAN relaxation in our DFT code, 128 runs (164 atoms): 121 to 945 s each on 16 vCPUs (AMD EPYC, Intel Xeon).", "HSE06 single point in our DFT code, 4 runs (164 atoms): 488 to 1,310 s each on 16 vCPUs (AMD EPYC, Intel Xeon)."]}